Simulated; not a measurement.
{"formula": "K2LiInAs2", "space_group": "Cmce", "property": "lattice thermal conductivity", "of": {"temperature_K": 300}, "method": {"name": "the phonons' Boltzmann equation with three-phonon, four-phonon and isotope scattering, and wave-like tunnelling between branches, on forces from r²SCAN+rVV10", "program": "The DFT code, phono3py 4.13 and FourPhonon 1.3, with our own scripts for the force constants", "known_error": "In our test of r²SCAN near 300 K on 44 crystals that are bonded in three dimensions, it lay typically 13% above single crystals' measured values and 50% above polycrystals', and one in ten was off by a factor of 2."}, "notes": ["The conductivity is a mean over directions, for the perfect lattice as it is at 0 K, whether or not that survives to this temperature.", "The force constants were fitted to the forces in 58 randomly displaced supercells, with Born charges found by perturbation theory with r²SCAN.", "The strongest bonds set the cubic forces' share, which says little of a loosely held atom.", "The carriers' medians are weighted by the heat that each mode carries, and that of the free path needn't be the product of the other two. These medians follow whichever modes still carry the heat, so more scattering can raise them.", "The carriers' speed along a direction is only its part that way, and the figures that name no direction are of the mean.", "Branches are counted from the lowest at each wavevector.", "The phonons' mesh has 270 wavevectors, and a listed mode's share of the heat is that of all its equivalent wavevectors together. The modes nearest Γ also stand for the longer waves that the mesh misses, so their shares, and those of the lowest frequencies, depend on the mesh.", "Tunnelling between branches is in the conductivity, and is left out of the shares of the heat and of the medians.", "An element's sites are numbered in the order in which the structure lists them.", "Wavevectors q are in the reciprocal axes of the conventional cell. After ≡ comes the shortest equivalent one.", "The remaining notes are on the crystal's structure and ground state.", "The gap in r²SCAN+rVV10 is typically 20 to 30% too narrow, by our tests."], "values": {"conductivity_W_per_m_K": 2.0, "conductivity_by_axis_W_per_m_K": {"a": 2.4, "b": 1.1, "c": 2.4}, "isotopically_pure_conductivity_W_per_m_K": 2.0, "conductivity_in_100_nm_grains_W_per_m_K": 1.4, "conductivity_by_axis_within_one_100_nm_grain_W_per_m_K": {"a": 1.8, "b": 0.78, "c": 1.7}, "frequency_below_which_heat_is_carried_in_100_nm_grains_cm-1": {"50%": 46, "90%": 97}, "percent_of_heat_by_the_lowest_three_branches_in_100_nm_grains": 61, "lattice_thermal_diffusivity_mm2_per_s": 1.3, "isochoric_heat_capacity_MJ_per_m3_K": 1.5, "heat_carriers": {"median_free_path_nm": 26, "median_speed_km_per_s": 2.0, "median_lifetime_ps": 11, "percent_of_heat_capacity_that_carries_half_the_heat": 1.0}, "heat_carriers_along_the_best_direction": {"median_speed_km_per_s": 1.7, "median_lifetime_ps": 11, "percent_of_heat_capacity_that_carries_half_the_heat": 0.78}, "heat_carriers_along_the_worst_direction": {"median_speed_km_per_s": 1.5, "median_lifetime_ps": 18, "percent_of_heat_capacity_that_carries_half_the_heat": 0.21}, "frequency_below_which_heat_is_carried_cm-1": {"50%": 38, "90%": 82}, "percent_of_heat_by_frequency_cm-1": {"0 to 20": 18, "20 to 40": 35, "40 to 60": 27, "60 to 80": 10, "80 to 100": 4, "100 to 120": 3, "over 120": 4}, "percent_of_heat_by_branch": {"1": 27, "2": 22, "3": 21, "4": 5, "5": 6, "6": 4, "7 to 72": 14}, "modes_that_carry_the_most_heat": [{"branch": 3, "at": "q = (1/5, 1/3, 1/9)", "equivalent_wavevectors": 8, "frequency_cm-1": 37, "speed_km_per_s": 3.3, "lifetime_ps": 18, "percent_of_heat": 3.1}, {"branch": 2, "at": "q = (0, 0, 1/9)", "equivalent_wavevectors": 2, "frequency_cm-1": 15, "speed_km_per_s": 2.6, "lifetime_ps": 85, "percent_of_heat": 2.6}, {"branch": 2, "at": "q = (1/5, 0, 0)", "equivalent_wavevectors": 2, "frequency_cm-1": 14, "speed_km_per_s": 2.6, "lifetime_ps": 96, "percent_of_heat": 2.6}, {"branch": 1, "at": "q = (1/5, 1/3, 0)", "equivalent_wavevectors": 4, "frequency_cm-1": 19, "speed_km_per_s": 2.3, "lifetime_ps": 45, "percent_of_heat": 2.2}, {"branch": 1, "at": "q = (1/5, 0, 1/9)", "equivalent_wavevectors": 4, "frequency_cm-1": 15, "speed_km_per_s": 2.1, "lifetime_ps": 59, "percent_of_heat": 2.1}, {"branch": 1, "at": "q = (0, 1/3, 1/9)", "equivalent_wavevectors": 4, "frequency_cm-1": 20, "speed_km_per_s": 2.3, "lifetime_ps": 42, "percent_of_heat": 2.0}, {"branch": 1, "at": "q = (0, 0, 1/9)", "equivalent_wavevectors": 2, "frequency_cm-1": 11, "speed_km_per_s": 2.0, "lifetime_ps": 100, "percent_of_heat": 1.9}, {"branch": 1, "at": "q = (1/5, 0, 0)", "equivalent_wavevectors": 2, "frequency_cm-1": 10, "speed_km_per_s": 1.9, "lifetime_ps": 120, "percent_of_heat": 1.9}], "heat_capacity_weighted_anharmonic_linewidth_percent_of_frequency": 1.6, "cubic_forces_at_classical_thermal_displacements_percent_of_harmonic": 24, "four_phonon_percent_of_heat_carrying_phonons_scattering": 6, "tunnelling_percent_of_conductivity": 7}, "structure": {"cell": {"a": 12.818, "b": 15.461, "c": 6.367}, "sites": [["K", "8e", 0.25, 0.1766, 0.25], ["K", "8f", 0, 0.1741, 0.7263], ["Li", "8d", 0.3805, 0, 0], ["In", "8d", 0.1319, 0, 0], ["As", "8e", 0.25, 0.3987, 0.25], ["As", "8f", 0, 0.0984, 0.2312]], "relaxed_in": "r²SCAN+rVV10", "starting_structure": "a measured one from the Crystallography Open Database"}, "ground_state": {"method": "r²SCAN+rVV10", "program": "dft", "energy_above_hull_meV_per_atom": 0, "magnetic_order": "none"}, "notes_on_the_results": {"notes": ["The conductivity would be 7% higher without four-phonon scattering, and unchanged in the relaxation-time approximation.", "Our own correction for the longest sound waves, which phono3py's mesh samples poorly, gives 13% of the conductivity.", "The grains' walls are taken to scatter every phonon. The conductivity in grains includes 0.15 W/(m K) of tunnelling, which was calculated again with the walls' scattering added to the modes' widths. The values by axis within one grain include tunnelling.", "Tunnelling isn't calculated again for the mean values without four-phonon scattering and with one isotope of each element, but is held at 0.15 W/(m K).", "By the fitted force constants, the lowest optical mode at Γ is 60 cm⁻¹, with 43% of its kinetic energy on As (32% on As2 and 11% on As1), 42% on In and 15% on K (12% on K1); and the lowest mode of the waves that double the cell, at the zone-boundary point q = (1, 0, 0) ≡ (0, 1, 0), is 28 cm⁻¹, moving the atoms mostly along a, with 45% of its kinetic energy on As (23% on As2 and 22% on As1), 40% on In and 13% on K. Under 40 cm⁻¹ the fit can be off by tens of cm⁻¹, and can hide a weak instability. A mode can be low because its atoms are heavy, so these shares needn't show which atom is held most loosely.", "A separate calculation of its harmonic spectrum, by frozen waves, found no imaginary mode at its own wavevectors."]}, "run_times": {"this_property": ["Drawing of randomly displaced supercells: 2 s on 4 vCPUs (Intel Xeon).", "r²SCAN+rVV10 single point, 62 runs: from 10 s (72 atoms, 4 k-points) to 60 s (72 atoms, 12 k-points) on 16 vCPUs, summing to 24 min.", "r²SCAN DFPT permittivity and Born charges with their ground state (24 atoms, 45 k-points, further k-points of its own for the field's response): 64 s on 16 vCPUs (AMD EPYC).", "phono3py and FourPhonon, phonon Boltzmann transport with three-phonon scattering and randomly sampled four-phonon processes, after a fit of force constants to given forces (24 atoms, 270 three-phonon q-points): 4.6 min on 16 vCPUs (AMD EPYC).", "Together these used 8.0 vCPU-hours."]}}